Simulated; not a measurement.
{"formula": "Mn2ZrWO8", "space_group": "Cmmm", "property": "refractive index and optical absorption", "method": {"name": "r²SCAN+U by independent particles, moved to HSE06's gap, without excitons, local fields, phonons or spin–orbit coupling", "program": "dft", "known_error": "We have no test on magnets, and in our tests on 54 other crystals with direct gaps over 1.2 eV, it missed the refractive index measured below the gap by 3% on average."}, "notes": ["The onsets share the error of HSE06's gap. In our tests on 44 magnetic insulators of 3d metals, HSE06 missed the measured gap, mostly an edge of absorption, by 0.7 eV on average, and was usually too wide.", "The remaining notes are on the crystal's structure and ground state.", "In our tests on oxides, the gap in r²SCAN with a U missed measured ones by 0.5 eV on average, and was about as often too wide as too narrow.", "r²SCAN+U can choose the wrong magnetic order, or give one to a crystal that really has none."], "caution": "Some of these results are doubtful; see the notes after them.", "structure": {"cell": {"a": 6.522, "b": 7.024, "c": 6.05}, "sites": [["Mn", "4k", 0, 0, 0.2496], ["Zr", "2b", 0.5, 0, 0], ["W", "2c", 0.5, 0, 0.5], ["O", "4g", 0.1834, 0, 0], ["O", "4h", 0.1974, 0, 0.5], ["O", "8n", 0, 0.3158, 0.2704]], "relaxed_in": "r²SCAN+U (U = 1.7 eV on Mn and 3 eV on W)", "starting_structure": "a calculated one from the Alexandria database"}, "values": {"refractive_index_at_long_wavelengths": 2.26, "electronic_permittivity": 5.1, "refractive_index_at_589_nm": 2.35, "refractive_index_at_589_nm_by_polarisation": {"along a": 2.38, "along b": 2.17, "along c": 2.51}, "birefringence_at_long_wavelengths": 0.313, "birefringence_at_589_nm": 0.343, "abbe_number": null, "onset_of_direct_absorption_at_1_per_μm_eV": 2.93, "onset_above_band_gap_eV": 0.3, "onset_of_direct_absorption_at_10_per_μm_eV": 4.11, "direct_absorption_at_589_nm_per_μm": 0, "efficiency_of_an_ideal_solar_cell_0.5_μm_thick_by_direct_absorption_percent": 4.5}, "ground_state": {"method": "r²SCAN+U", "program": "dft", "energy_above_hull_meV_per_atom": 58, "magnetic_order": "antiferromagnetic"}, "notes_on_the_results": {"notes": ["Every transition is moved up by 1.33 eV, which makes the least direct gap 2.64 eV, as in HSE06. That is also its band gap.", "The transition across r²SCAN+U's least direct gap is forbidden or nearly so: its Kane energy 2|p|²/m is under 0.01 eV. The first transition at that point whose mean Kane energy is 1 eV or more lies 2.34 eV higher.", "Some polarisation reaches 1 per μm at 2.87 eV, and each has done so by 3.70 eV. But they don't all reach it at once until 4.02 eV. By axis, it is first reached at 2.87 eV along a, 3.55 eV along b and 3.16 eV along c.", "Up to 10 eV, the mean ε₂, smoothed, has peaks of 6.8 at 6.2 eV and 3.5 at 9.4 eV.", "The mean index rises by 0.0822 from 656 to 486 nm, for an Abbe number of 16.5, which doesn't count, since the crystal absorbs at or near those wavelengths.", "Sunlight (AM1.5G) offers 4.6 mA/cm² above the band gap of 2.64 eV, of which a film 500 nm thick on a mirror, with no reflection at its front, absorbs 2.1. With only the radiative loss of a perfect absorber with that gap, a film's efficiency would be 4.5%. That is as uncertain as the absorption near the edge.", "The shift exceeds the gap that it corrects, so the strength of the absorption near the edge is uncertain. Where that absorption is strong, the index is uncertain too, even at long wavelengths. In a magnet one shift for all transitions is crude, and those within an ion's own shell, which colour many such crystals, are missing. If p, d or f levels of W form a band edge, spin–orbit coupling mixes them, which can brighten a weak or forbidden transition, though not one that parity forbids, and can shrink the spread between polarisations."]}, "run_times": {"this_property": ["HSE06 single point with band energies (24 atoms, 30 k-points, bands at 9 k-points, spin-polarised): 1.8 min on 16 vCPUs (AMD EPYC).", "r²SCAN+U single point with independent-particle optics, 2 runs (24 atoms, 144 k-points, spin-polarised): 49 s (1 k-point for the optics, 70 empty bands) and 20 min (104 empty bands) on 16 vCPUs (AMD EPYC).", "Together these used 6.0 vCPU-hours."]}}